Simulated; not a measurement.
{"formula": "Hg2Br3F", "space_group": "C2/m", "property": "Bader charges", "method": {"name": "r²SCAN+rVV10, with Bader's analysis of the density", "program": "our DFT code", "known_error": "In our tests on over 100 crystals, our DFT code's and VASP's mean charges of an element differed by 0.01 e in the median, and by about 0.3 e at most, in perchlorates, where our DFT code's match a calculation with all the electrons."}, "notes": ["A Bader charge is not an oxidation state: in a salt it's usually smaller, and in an alloy it also counts how the atoms share the space.", "Our own script averages the atoms' charges, and gives any maximum of the density on a bond between two like atoms of a non-metal or metalloid to those atoms.", "The values leave out spin–orbit coupling.", "The remaining notes are on the crystal's structure and ground state.", "The gap of a halide in r²SCAN+rVV10 is typically 25 to 35% too narrow, by our tests."], "structure": {"cell": {"a": 15.659, "b": 4.231, "c": 12.72, "beta": 122.65}, "sites": [["Hg", "4i", 0.2142, 0, 0.3564], ["Hg", "4i", 0.2598, 0, 0.871], ["Br", "4i", 0.1186, 0, 0.9054], ["Br", "4i", 0.1286, 0, 0.4759], ["Br", "4i", 0.4011, 0, 0.8315], ["F", "4i", 0.292, 0, 0.2617]], "relaxed_in": "r²SCAN+rVV10", "starting_structure": "a calculated one from the Alexandria database"}, "values": {"mean_charges_e": {"Hg": 0.86, "Br": -0.34, "F": -0.69}, "mean_basin_volumes_Å3": {"Hg": 21.9, "Br": 35.2, "F": 15.7}}, "ground_state": {"method": "r²SCAN+rVV10", "program": "our DFT code", "energy_above_hull_meV_per_atom": 31, "magnetic_order": "none"}, "notes_on_the_results": {"notes": ["The basins leave out 7% of the cell, where the density is under 0.001 electrons per bohr³."]}, "run_times": {"this_property": ["Our DFT code, r²SCAN+rVV10 single point with Bader charges (12 atoms, 108 k-points): 11 s on 16 vCPUs (AMD EPYC)."]}}